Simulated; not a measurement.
{"formula": "NbCuSi", "space_group": "I4/mmm", "property": "orbital make-up of the electronic states", "method": {"name": "r²SCAN, with Löwdin's projections of the states", "program": "our DFT code", "known_error": "In our tests on 61 crystals, our DFT code and VASP agreed within 0.05 eV on a centre and 1 point on a share nine times in ten, but another choice of orbitals often changes a share by 10 to 60% of itself, and typically moves a centre by 0.1 eV, or by 0.3 for an early metal's d and 0.7 for a metal's p."}, "notes": ["Our DFT code projects the states on free atoms' orbitals, made orthogonal by Löwdin's method, and our own script averages over energy, so counts and shares are approximate.", "A shell's centre is the mean energy of the middle 80% of its filled states, over all its element's atoms, and its marks are the means around their 10% and 90% points. Its count includes its share of the bonds, so a formally empty shell has one too.", "Energies are from the Fermi level, and states are counted down to −12 eV, or −17 for Nb 4d and Si 3p. A shell may have gaps between its marks, so its centre is a mean and needn't be a level. Weight in a distant band can pull a mark far out, and the centre too.", "Densities of states are of both spins, and are converged to about 5%, except beside narrow peaks and in dips. Those at the Fermi level are averaged over about 0.1 eV, so beside a steep edge they take in its tail.", "The rest of the states lies in shells that aren't named, such as most elements' outer s, or in no orbital, as between the atoms. Most metals' empty p shells aren't projected on, so their neighbours' counts and shares take in part of that weight."], "values": {"filled_shells": {"Nb 4d": {"electrons_per_atom": 4.5, "centre_eV": -2.86, "lower_mark_eV": -6.5, "upper_mark_eV": -0.8}, "Cu 3d": {"electrons_per_atom": 9.7, "centre_eV": -4.18, "lower_mark_eV": -5.6, "upper_mark_eV": -2.7}, "Si 3p": {"electrons_per_atom": 3.0, "centre_eV": -4.31, "lower_mark_eV": -7.1, "upper_mark_eV": -1.8}}, "states_at_the_fermi_level_per_eV_per_atom": 0.2, "mean_states_per_eV_per_atom_in_ranges_from_the_fermi_level": {"−1.5 to 0 eV": 0.33, "−0.3 to 0 eV": 0.22, "0 to 0.3 eV": 0.2, "0 to 1.5 eV": 0.53}, "shares_at_the_fermi_level_percent": {"Nb 4d": 67, "Si 3p": 16, "Cu 3d": 8, "the rest": 9}, "states_at_the_fermi_level_per_eV_per_atom_of_its_element": {"Nb 4d": 0.4, "Cu 3d": 0.048, "Si 3p": 0.093}}, "structure": {"cell": {"a": 3.579, "c": 13.073}, "sites": [["Nb", "4e", 0, 0, 0.1776], ["Cu", "4c", 0, 0.5, 0], ["Si", "4e", 0, 0, 0.3768]], "relaxed_in": "r²SCAN", "starting_structure": "a calculated one from the Alexandria database"}, "ground_state": {"method": "r²SCAN", "program": "our DFT code", "energy_above_hull_meV_per_atom": 20, "magnetic_order": "none"}, "notes_on_the_results": {"notes": ["Within 1.5 eV of the Fermi level the density of states, per eV and atom and averaged over about 0.1 eV, is highest (0.84) at +0.90 eV. Within 1.5 eV of the Fermi level it is lowest (0.19) at −0.05 eV.", "The remaining notes are on the crystal's structure and ground state.", "The crystal lies 20 meV per atom above another structure of this formula, one from OQMD in space group P4/nmm."]}, "run_times": {"this_property": ["Our DFT code, r²SCAN single point with density of states (6 atoms, 10×10×10 k-mesh, 19×19×19 k-mesh for the density of states): 11 s on 16 vCPUs (AMD EPYC)."]}}